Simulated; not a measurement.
{"material": "amorphous SiO₂/largely crystalline HfO₂ with an oxide layer of 50% Ce and 50% Sr", "family": "dipole layers between amorphous silica and largely crystalline hafnia", "design": {"dopant": "Sr", "codopant": "Ce", "share": 50}, "added_cations_1e14_per_cm2": {"Ce": 3.63, "Sr": 3.63}, "method": "Learned potentials made this structure. NEP89 quenched the two films, and PET-MAD relaxed them, and then, with every mass set to 25 u, melted the middle of the stack at 5000 K, held it at 3200 K for 4.5 ps, cooled it to 1400 K in 9 ps and then to 100 K, and relaxed it. r²SCAN at 500 eV (PAW, Γ point, dipole correction) then relaxed it for up to 12 steps, towards 0.12 eV/Å. Atoms tagged 0 stayed where the potentials put them, and those tagged 2 moved as one body. The undoped stacks' and crystalline oxides' values were calculated beforehand in the DFT code, with the same PAW files. A threshold shift is the vacuum step of a blank, which is the same stack with a layer of HfO₂, less this stack's.", "check_against_measurements": "This method missed its check: for six elements, differences between mean shifts were 0.32 V off, where 0.25 was allowed and predicting no change gives 0.44. That supports a large change's direction, and not its size. The other quantities are unchecked. No measured shift was compared for Ce. Measured with Sr alone, in other stacks: the most negative of five caps of unknown dose (Kirsch et al., Applied Physics Letters, 2008), whose shifts were 0.25 to 0.6 V in size (Sivasubramani et al., VLSI Symposium 2007).", "limits": "There is no silicon channel, gate metal or fixed charge, and the layer was put at the interface by hand. The potentials have no explicit long-range electrostatics. PET-MAD's energies favour large dipoles more than r²SCAN's do, so it probably exaggerates differences between layers. The slab's free faces can set its gap. The melt's height is fixed by an assumed volume for each oxide, which the added thickness mostly repeats.", "note": "This is one small glass. Its step scatters from glass to glass by 0.6 to 1.2 V, depending on the layer, so only the mean of many is a prediction. A state's shares are as the DFT code divides it among the atoms, and another division would give other shares.", "zero_of_the_shifts": "The blank only adds HfO₂ to HfO₂, which should shift nothing, yet its vacuum step lies 0.26 ± 0.05 V from that of the stack with no layer, for an unknown cause. So the zero of these shifts is unsure by about that much, and those from the blank were mostly more negative than the measured ones.", "threshold_shift_of_all_cells_V": {"mean": -0.709, "standard_error": 0.071, "cells": 123, "mean_from_the_stack_with_no_layer": -0.44}, "r2SCAN": {"vacuum_step_hafnia_less_silica_eV": -1.85, "slab_gap_eV": 1.828, "highest_filled_state_shares": {"O": 0.86, "Si": 0.01, "Hf": 0.02, "Sr": 0.01, "Ce": 0.1}, "lowest_empty_state_shares": {"O": 0.05, "Si": 0.0, "Hf": 0.0, "Sr": 0.0, "Ce": 0.95}, "threshold_shift_V": 1.116, "largest_force_left_eV_per_angstrom": 0.106, "dopants": {"Ce": {"effective_coordination_number": 5.0, "oxygen_bond_angstrom": 2.23, "share_of_its_oxygens_on_Si": 0.53, "share_of_its_oxygens_on_Hf": 0.42}, "Sr": {"effective_coordination_number": 5.07, "oxygen_bond_angstrom": 2.517, "share_of_its_oxygens_on_Si": 0.32, "share_of_its_oxygens_on_Hf": 0.68}}, "Si_O_Si_bridges": 41, "oxygens_on_one_Si": 14, "O_O_bonds": 0}, "structure_from_the_learned_potentials": {"cell_angstrom": [10.5, 10.5, 29.0], "elements": "O O Si O O O O O O O Si O O O Si Si O O Si Si O O Si Si O O Si O Si Si O Si Si Si Si Si O Si Si O Si O Si O O O O O Si O O O O O O Si O O O O O O O Si O O Si O O O O O O Hf Hf Hf O O O Hf O O O O O Hf O O O Hf Hf Hf O O O Hf O O O O O Hf O O O O O O O Hf O O O O Hf O Hf O O Hf Hf O O O Hf O O O O O Hf O Hf Hf Hf Hf O Hf O O O Hf O Hf O Sr Ce O Ce Sr O Sr O O O Ce O O O O O Sr O Ce", "tags": "10100010110100101111011010000011100011111111101011110000100000100001011122112221211122111112122221211212212122121111121221112222222111121112222111111111111111111111", "positions_angstrom": [[8.408, 8.638, 9.961], [10.096, 2.97, 5.986], [0.074, 0.156, 10.903], [10.276, 7.886, 8.109], [8.275, 9.634, 7.466], [0.673, 5.413, 7.228], [0.489, 5.92, 9.569], [6.567, 9.819, 5.321], [3.126, 8.647, 11.724], [9.316, 1.066, 10.568], [7.968, 6.648, 6.335], [5.834, 2.021, 15.884], [10.433, 0.871, 7.531], [6.603, 4.826, 8.327], [4.733, 5.329, 14.034], [10.237, 1.318, 5.976], [5.644, 1.47, 13.106], [2.566, 6.271, 17.533], [6.257, 7.658, 12.92], [4.094, 4.983, 11.098], [8.426, 7.992, 5.479], [3.844, 1.08, 10.925], [5.9, 2.491, 14.322], [3.906, 7.888, 7.885], [3.437, 6.327, 10.443], [9.047, 0.356, 5.352], [1.273, 0.52, 8.362], [5.052, 3.951, 6.506], [8.095, 9.594, 5.853], [8.754, 8.41, 8.418], [9.695, 2.404, 12.988], [4.08, 7.809, 10.761], [3.39, 2.181, 9.847], [2.573, 0.771, 5.822], [4.541, 2.48, 6.956], [5.128, 10.182, 5.986], [1.117, 1.124, 11.723], [0.562, 2.647, 12.099], [8.383, 9.01, 11.538], [1.907, 8.598, 19.137], [6.952, 4.44, 9.863], [0.982, 7.089, 14.999], [3.91, 5.616, 17.001], [3.319, 3.659, 10.609], [1.399, 1.589, 15.729], [2.347, 10.496, 7.257], [5.616, 8.744, 13.899], [4.578, 6.407, 7.736], [9.968, 4.586, 9.758], [0.197, 3.654, 10.87], [5.693, 4.955, 10.799], [7.043, 2.871, 10.222], [7.896, 7.128, 7.904], [5.435, 1.147, 6.668], [3.135, 2.264, 6.16], [9.962, 4.317, 6.948], [7.875, 7.797, 12.524], [4.354, 2.448, 8.563], [2.32, 7.533, 7.646], [6.473, 6.124, 5.978], [8.878, 5.3, 6.225], [1.109, 0.936, 5.141], [4.182, 8.531, 9.326], [0.96, 6.769, 8.122], [9.624, 3.639, 8.395], [4.681, 8.892, 6.871], [5.628, 5.337, 7.129], [1.952, 1.809, 9.119], [3.78, 10.468, 5.062], [7.425, 10.235, 11.893], [5.531, 7.635, 11.457], [0.837, 10.034, 9.592], [5.768, 5.725, 21.927], [7.023, 2.223, 23.509], [0.142, 2.184, 19.553], [7.454, 2.394, 19.974], [8.491, 5.728, 22.114], [5.769, 2.224, 21.926], [5.731, 0.475, 23.883], [3.82, 9.154, 19.255], [5.729, 7.48, 23.883], [9.232, 1.864, 15.854], [5.873, 1.942, 18.704], [9.39, 3.729, 20.306], [0.476, 3.976, 23.875], [9.607, 7.476, 22.402], [4.011, 9.49, 17.241], [9.798, 7.481, 20.264], [7.353, 0.547, 20.575], [5.513, 0.508, 17.24], [9.186, 0.308, 17.052], [7.025, 9.222, 23.509], [9.622, 4.582, 15.387], [3.243, 2.226, 22.123], [5.771, 9.221, 21.925], [9.606, 3.976, 22.401], [0.477, 0.475, 23.876], [8.817, 9.364, 18.701], [8.493, 9.225, 22.115], [4.392, 4.166, 20.231], [10.374, 9.52, 16.15], [4.355, 7.478, 22.413], [3.86, 0.504, 20.137], [8.172, 7.474, 23.932], [2.918, 3.976, 23.935], [7.17, 7.096, 19.951], [5.73, 3.978, 23.884], [8.754, 2.021, 18.498], [8.17, 3.976, 23.927], [1.768, 9.225, 23.508], [1.921, 3.01, 19.415], [0.476, 7.476, 23.876], [4.288, 7.395, 20.25], [1.494, 3.252, 13.247], [5.648, 5.81, 19.737], [5.861, 9.454, 18.808], [0.122, 2.971, 14.855], [0.519, 5.72, 21.919], [7.116, 4.455, 19.376], [1.769, 5.724, 23.507], [7.024, 5.726, 23.508], [3.828, 5.346, 12.694], [4.169, 5.988, 15.405], [10.023, 0.521, 20.467], [9.606, 0.477, 22.403], [3.241, 9.228, 22.123], [2.917, 0.476, 23.938], [3.242, 5.727, 22.121], [0.516, 2.224, 21.921], [8.172, 0.474, 23.93], [4.357, 0.477, 22.414], [7.234, 10.225, 16.619], [8.831, 5.795, 19.306], [0.145, 9.298, 19.652], [7.334, 9.175, 20.049], [4.357, 3.978, 22.411], [5.213, 6.261, 17.792], [3.155, 2.702, 15.85], [2.176, 9.51, 13.993], [0.518, 9.221, 21.921], [8.489, 2.225, 22.114], [1.77, 2.225, 23.507], [2.915, 7.476, 23.936], [3.81, 2.412, 19.252], [3.676, 0.974, 14.796], [7.735, 3.694, 16.547], [3.857, 0.006, 12.891], [3.528, 1.518, 17.476], [1.938, 10.021, 15.983], [2.003, 5.772, 19.851], [7.283, 3.18, 13.965], [6.652, 7.801, 16.343], [4.722, 3.71, 14.429], [8.383, 6.221, 17.459], [10.02, 9.345, 11.81], [0.418, 5.964, 16.464], [8.456, 5.058, 10.238], [1.691, 4.069, 15.8], [6.107, 6.166, 13.713], [0.499, 0.514, 18.275], [0.104, 5.274, 18.539], [1.217, 7.619, 12.743], [4.016, 4.009, 17.303], [7.73, 1.848, 11.929]]}, "structure_after_r2SCAN": {"cell_angstrom": [10.5, 10.5, 29.0], "elements": "O O Si O O O O O O O Si O O O Si Si O O Si Si O O Si Si O O Si O Si Si O Si Si Si Si Si O Si Si O Si O Si O O O O O Si O O O O O O Si O O O O O O O Si O O Si O O O O O O Hf Hf Hf O O O Hf O O O O O Hf O O O Hf Hf Hf O O O Hf O O O O O Hf O O O O O O O Hf O O O O Hf O Hf O O Hf Hf O O O Hf O O O O O Hf O Hf Hf Hf Hf O Hf O O O Hf O Hf O Sr Ce O Ce Sr O Sr O O O Ce O O O O O Sr O Ce", "tags": "10100010110100101111011010000011100011111111101011110000100000100001011122112221211122111112122221211212212122121111121221112222222111121112222111111111111111111111", "positions_angstrom": [[8.408, 8.638, 9.964], [10.096, 2.97, 5.986], [0.037, 0.205, 10.873], [10.276, 7.886, 8.109], [8.275, 9.634, 7.466], [0.673, 5.413, 7.228], [0.463, 5.94, 9.56], [6.567, 9.819, 5.321], [3.181, 8.643, 11.752], [9.269, 1.094, 10.517], [7.968, 6.648, 6.335], [5.901, 2.434, 15.812], [10.433, 0.871, 7.531], [6.603, 4.826, 8.327], [4.583, 5.435, 13.891], [10.237, 1.318, 5.976], [5.668, 1.55, 13.124], [2.392, 6.462, 17.386], [6.23, 7.697, 12.853], [4.051, 5.035, 10.986], [8.426, 7.992, 5.479], [3.845, 1.143, 10.954], [5.866, 2.717, 14.215], [3.906, 7.888, 7.885], [3.456, 6.379, 10.286], [9.047, 0.356, 5.352], [1.273, 0.52, 8.362], [5.052, 3.951, 6.506], [8.095, 9.594, 5.853], [8.754, 8.41, 8.418], [9.676, 2.518, 12.897], [4.081, 7.84, 10.713], [3.379, 2.202, 9.833], [2.573, 0.771, 5.822], [4.541, 2.48, 6.956], [5.128, 10.182, 5.986], [1.072, 1.174, 11.686], [0.581, 2.703, 12.05], [8.356, 9.052, 11.528], [1.566, 8.987, 18.791], [6.928, 4.446, 9.856], [1.012, 7.78, 15.196], [3.711, 5.796, 16.801], [3.278, 3.7, 10.544], [1.271, 1.726, 15.409], [2.347, 10.496, 7.257], [5.571, 8.811, 13.803], [4.578, 6.407, 7.736], [9.955, 4.606, 9.739], [0.229, 3.688, 10.816], [5.663, 4.966, 10.782], [6.975, 2.866, 10.156], [7.896, 7.128, 7.904], [5.435, 1.147, 6.668], [3.135, 2.264, 6.16], [9.962, 4.317, 6.948], [7.852, 7.838, 12.526], [4.354, 2.448, 8.563], [2.32, 7.533, 7.646], [6.473, 6.124, 5.978], [8.878, 5.3, 6.225], [1.109, 0.936, 5.141], [4.162, 8.604, 9.301], [0.96, 6.769, 8.122], [9.624, 3.639, 8.395], [4.681, 8.892, 6.871], [5.628, 5.337, 7.129], [1.949, 1.81, 9.114], [3.78, 10.468, 5.062], [7.375, 10.262, 11.865], [5.552, 7.664, 11.374], [0.823, 10.044, 9.596], [5.48, 6.065, 21.69], [6.734, 2.563, 23.272], [-0.162, 2.52, 19.313], [7.08, 2.696, 19.701], [8.203, 6.067, 21.877], [5.48, 2.563, 21.69], [5.442, 0.814, 23.646], [3.498, 9.477, 19.017], [5.441, 7.82, 23.646], [9.04, 2.276, 15.732], [5.55, 2.222, 18.489], [9.152, 4.101, 20.079], [0.188, 4.315, 23.638], [9.319, 7.815, 22.165], [3.634, 9.694, 17.021], [9.53, 7.802, 20.03], [7.069, 0.873, 20.394], [5.138, 0.804, 16.84], [8.821, 0.654, 16.843], [6.737, 9.562, 23.272], [9.554, 4.973, 15.052], [2.955, 2.566, 21.886], [5.483, 9.56, 21.688], [9.317, 4.315, 22.164], [0.188, 0.814, 23.639], [8.479, 9.7, 18.488], [8.204, 9.564, 21.878], [4.104, 4.508, 20.002], [9.927, 9.89, 15.848], [4.067, 7.818, 22.176], [3.556, 0.808, 19.952], [7.884, 7.813, 23.695], [2.629, 4.315, 23.698], [6.894, 7.44, 19.717], [5.441, 4.317, 23.647], [8.438, 2.363, 18.292], [7.882, 4.315, 23.69], [1.479, 9.564, 23.272], [1.636, 3.316, 19.19], [0.187, 7.815, 23.639], [3.994, 7.722, 19.996], [1.514, 3.341, 13.184], [5.387, 6.133, 19.511], [5.527, 9.809, 18.536], [-0.032, 3.218, 14.707], [0.23, 6.059, 21.682], [6.856, 4.796, 19.181], [1.481, 6.063, 23.27], [6.736, 6.065, 23.271], [3.714, 5.486, 12.545], [3.884, 6.106, 15.184], [9.739, 0.862, 20.234], [9.318, 0.816, 22.166], [2.952, 9.568, 21.886], [2.628, 0.816, 23.701], [2.953, 6.067, 21.884], [0.227, 2.563, 21.684], [7.884, 0.814, 23.693], [4.068, 0.816, 22.177], [6.918, 10.513, 16.359], [8.594, 6.108, 19.128], [-0.18, 9.637, 19.42], [6.963, 9.531, 19.807], [4.069, 4.318, 22.175], [5.03, 6.467, 17.526], [2.933, 2.861, 15.649], [2.155, 9.858, 13.825], [0.229, 9.56, 21.684], [8.2, 2.564, 21.878], [1.481, 2.565, 23.27], [2.627, 7.815, 23.699], [3.542, 2.705, 19.053], [3.904, 1.042, 15.014], [7.6, 4.18, 16.292], [3.957, 0.04, 12.915], [3.206, 1.776, 17.337], [1.564, 10.074, 15.87], [1.771, 5.965, 19.658], [7.172, 3.473, 13.715], [6.52, 8.111, 16.251], [4.569, 3.815, 14.241], [8.19, 6.521, 17.259], [9.98, 9.418, 11.816], [0.295, 6.216, 16.314], [8.436, 5.028, 10.257], [1.477, 4.277, 15.714], [5.993, 6.237, 13.664], [0.155, 0.824, 18.02], [-0.133, 5.593, 18.34], [1.23, 7.843, 12.835], [3.798, 4.196, 17.095], [7.693, 1.902, 11.866]]}, "run_times": ["melt and quench of 2 cells with the learned potential PET-MAD, 64 runs (164 atoms): 2,319 to 6,924 s each on 4 vCPUs (AMD EPYC, Intel Xeon).", "r²SCAN relaxation, 128 runs (164 atoms): 512 to 8,379 s each on 16 vCPUs (AMD EPYC, Intel Xeon).", "HSE06 single point, 4 runs (164 atoms): 915 to 1,430 s each on 16 vCPUs (Intel Xeon)."]}